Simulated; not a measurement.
{"series": "Knocking atoms off bare Al(110), then modified (added O: 6 in the cell, or 6.7 per nm²), along the normal", "what_changes": "the kicked atoms", "about": "These values are gathered from the members' own records, and the series may have further members that aren't given here. A pair of members is compared in the methods that have both. The methods disagree on it if two put it in opposite orders, each by more than any stated margin, and it's otherwise too close to tell if one is within that margin. Signs are counted likewise. A percentage is null where the mean size is within the margin. Agreement between methods doesn't show that they're right.", "quantities": [{"quantity": "the least kick that takes it off, in eV", "methods_and_checks": ["Molecular dynamics in r²SCAN in VASP, on few k-points, with each threshold found to within 3%. Where surfaces are compared, each has one site, chosen for its few bonds to the host, and beside a foreign atom if any is. It needn't be the easiest site. A group's atoms all get the same velocity, and the threshold for a recoil of just one of them could be quite different. A sample was searched again in other functionals. Three thresholds in r²SCAN were checked against electron-beam damage. A threshold's largest part is the energy to free an atom, which was checked by 24 elements' cohesive energies, without zero-point or spin–orbit terms. In r²SCAN those are a mean of 0.36 eV (6%) off, and the differences between elements 0.51 eV (25%), of which 94% have the right sign. The three thresholds meet the marks that were set beforehand, but those differences miss theirs, of 20%, so a comparison between elemental solids is rough."], "members": [{"member": "Al from atom 54, with 11 bonds to Al and O", "r²SCAN": 8.45}, {"member": "O from atom 67, with 2 bonds to Al", "r²SCAN": 10.3}]}, {"quantity": "the frozen removal energy, in eV", "methods_and_checks": ["In VASP, on few k-points. The energy to take the kicked atoms far away with every atom frozen, theirs and the slab's, as single points on the r²SCAN structure. The slab and the free atoms are each neutral, and each the lowest that a few starting spins led to. The other methods start from r²SCAN's electronic states, and only rVV10 has long-range dispersion. Nothing relaxes, so it's more than a desorption energy. It can't be measured."], "members": [{"member": "Al from atom 54, with 11 bonds to Al and O", "r²SCAN": 9.01, "r²SCAN+rVV10": 9.2, "PBEsol": 8.85, "RPBE": 7.62}, {"member": "O from atom 67, with 2 bonds to Al", "r²SCAN": 8.64, "r²SCAN+rVV10": 8.7, "PBEsol": 8.89, "RPBE": 8.14}], "agreement": {"margin": 0.1, "all methods": {"on_each_member's_sign": {"agree": 2, "disagree": 0}, "on_each_pair's_order": {"agree": 0, "disagree": 1}}, "r²SCAN+rVV10 against r²SCAN": {"on_each_member's_sign": {"agree": 2, "disagree": 0}, "on_each_pair's_order": {"agree": 1, "disagree": 0}, "mean_difference": 0.125, "mean_absolute_difference_as_percent_of_the_mean_size": 1.4, "mean_absolute_difference_in_changes_between_members_as_percent_of_their_mean_size": 35.1}, "PBEsol against r²SCAN": {"on_each_member's_sign": {"agree": 2, "disagree": 0}, "on_each_pair's_order": {"agree": 0, "disagree": 0, "too_close_to_tell": 1}, "mean_difference": 0.045, "mean_absolute_difference_as_percent_of_the_mean_size": 2.3, "mean_absolute_difference_in_changes_between_members_as_percent_of_their_mean_size": 110.8}, "RPBE against r²SCAN": {"on_each_member's_sign": {"agree": 2, "disagree": 0}, "on_each_pair's_order": {"agree": 0, "disagree": 1}, "mean_difference": -0.945, "mean_absolute_difference_as_percent_of_the_mean_size": 10.7, "mean_absolute_difference_in_changes_between_members_as_percent_of_their_mean_size": 240.5}}}]}